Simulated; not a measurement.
{"formula": "AgNb4S8", "space_group": "R3m", "property": "plasma frequency and Fermi velocity", "method": {"name": "r²SCAN+rVV10", "program": "The DFT code and BoltzTraP2 26.3.1", "known_error": "In our tests on 28 metals, its plasma frequencies missed the measured ones by 13% in the median and were mostly too high, most of all in the magnets Fe and FeSn, at 1.7 and 2.6 times the measured."}, "notes": ["BoltzTraP2 interpolated the bands from 256 irreducible k-points. The sums over the Fermi surface are at 300 K, without spin–orbit coupling. The plasma frequency is Drude's, unscreened. All electrons are taken to have one mean free path λ, which isn't calculated. Correlations that make electrons heavier are left out.", "These are the figures of the magnetic order that is given, and can change much with that order.", "The remaining notes are on the crystal's structure and ground state.", "r²SCAN+rVV10 can give a metal moments that are too large, or that the real one lacks, and can choose the wrong order."], "caution": "The crystal's structure or ground state is in some doubt; see the notes after the results.", "values": {"plasma_frequency_eV": 2.06, "rms_fermi_velocity_1e5_m_per_s": 2.66, "resistivity_times_mean_free_path_1e-16_ohm_m2": 35.8, "lowest_plasma_frequency_eV": 0.68, "highest_plasma_frequency_eV": 2.48, "resistivity_times_mean_free_path_along_best_axis_1e-16_ohm_m2": 24.9, "resistivity_times_mean_free_path_along_worst_axis_1e-16_ohm_m2": 273, "spin_polarisation_of_current_percent": 5}, "structure": {"cell": {"a": 3.355, "c": 76.315}, "sites": [["Ag", "3a", 0, 0, 0], ["Nb", "3a", 0, 0, 0.0449], ["Nb", "3a", 0, 0, 0.1231], ["Nb", "3a", 0, 0, 0.5369], ["Nb", "3a", 0, 0, 0.6147], ["S", "3a", 0, 0, 0.1831], ["S", "3a", 0, 0, 0.2239], ["S", "3a", 0, 0, 0.4361], ["S", "3a", 0, 0, 0.4768], ["S", "3a", 0, 0, 0.6908], ["S", "3a", 0, 0, 0.7314], ["S", "3a", 0, 0, 0.9283], ["S", "3a", 0, 0, 0.9685]], "relaxed_in": "r²SCAN+rVV10", "starting_structure": "a calculated one from the Materials Project"}, "ground_state": {"method": "r²SCAN+rVV10", "program": "dft", "energy_above_hull_meV_per_atom": 8, "magnetic_order": "ferromagnetic", "kind_of_order_is_decided_in_this_method": false}, "notes_on_the_results": {"notes": ["The plasma frequency is 2.48 eV in the ab plane and 0.68 along c, with a root mean square of 2.06.", "The resistivity times λ is 24.9 × 10⁻¹⁶ Ω m² in the ab plane and 273 along c, with a harmonic mean of 35.8.", "The mean plasma frequency is 1.50 eV for the majority spin and 1.42 eV for the minority spin, which add in squares. In these sums the two spins have 0.13 and 0.31 states per eV and atom, with root-mean-square velocities of 3.56 and 2.18 × 10⁵ m/s. With one relaxation time, the current's spin polarisation is 5%, in favour of the majority spin.", "The remaining notes are on the crystal's structure and ground state.", "The crystal's relaxation moved far from the starting structure.", "Another structure of this formula, one built by analogy with a form of AgTa₄S₈, in space group P-1, lies 8 meV per atom below the crystal.", "The magnetic order is undecided, since the lowest states are too close to rank with confidence."]}, "run_times": {"this_property": ["r²SCAN+rVV10 single point with band energies, 5 runs (13 atoms, 512 k-points, spin-polarised): from 27 s (bands at 44 k-points) to 78 s (bands at 320 k-points) on 16 vCPUs (AMD EPYC), summing to 4.2 min.", "BoltzTraP2, band interpolation and Boltzmann transport, 3 runs (13 atoms, 8 bands): from 4 s (44 irreducible k-points) to 6 s (256 irreducible k-points) on 4 vCPUs (AMD EPYC), summing to 15 s.", "Together these used 69 vCPU-minutes."]}}